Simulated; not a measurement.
{"formula": "RbK2NpO5", "space_group": "Immm", "property": "Mössbauer parameters", "of": {"nucleus": "237Np"}, "method": {"name": "r²SCAN", "program": "dft", "known_error": "In our tests its isomer shifts missed 6 measured ones by 6 mm/s on average, of a range of 92."}, "notes": ["The parameters are for atoms at rest. They are calculated with harder PAW data than usual. Velocities are for the γ ray of 59.54 keV. The coupling is eQVzz, for the ground level's tabulated quadrupole moment Q of +3886 mb (Stone, IAEA, INDC(NDS)-0833, 2021).", "The isomer shift is against NpAl₂, from the density at the nucleus by a straight line that is fitted to the measured shifts of 6 sites. So few sites, of which only one is in a metal, make the known error itself unsure. The one of Np(VI) was missed by 16 mm/s when it was left out of the fit. We haven't compared this nucleus's calculated couplings with measured ones.", "Spin–orbit coupling is left out, which can move the gradients at and beside Np. In our tests it moved some heavy elements' by next to nothing, and Bi's in Bi₂Se₃ by over half.", "The remaining notes are on the crystal's structure and ground state.", "Where empty 5f levels set the gap, that in r²SCAN can be far narrower than a hybrid functional's, and we haven't tested it against measurement.", "With spin–orbit coupling a gap in r²SCAN is usually too narrow, so it needn't be nearer the real one than the gap without."], "structure": {"cell": {"a": 4.338, "b": 6.308, "c": 12.246}, "sites": [["Rb", "2a", 0, 0, 0], ["K", "4j", 0.5, 0, 0.2751], ["Np", "2c", 0.5, 0.5, 0], ["O", "2d", 0.5, 0, 0.5], ["O", "8l", 0, 0.2153, 0.3862]], "relaxed_in": "r²SCAN", "starting_structure": "a calculated one from the Alexandria database"}, "values": {"sites": {"Np": {"isomer_shift_mm_per_s": -82, "quadrupole_coupling_mm_per_s": -95.67, "Vzz_1e21_V_per_m2": -48.9, "asymmetry": 0.02, "Vzz_axis": "along a (towards a neighbouring O)"}}}, "ground_state": {"method": "r²SCAN", "program": "dft", "energy_above_hull_meV_per_atom": 0, "magnetic_order": "none"}, "run_times": {"this_property": ["r²SCAN single point with electric field gradients (9 atoms, 243 k-points, 800 eV cutoff): 45 s on 4 vCPUs (Intel Xeon)."]}}